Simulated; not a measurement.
{"formula": "K2ZrSi3O9", "space_group": "P6_3/m", "property": "point defect", "of": {"defect": "interstitial H"}, "method": {"name": "r²SCAN supercell at one k-point, searched from several starting structures in PBEsol, corrected for its size, and set against HSE06's band edges", "program": "VASP 6.6.1, with our DFT code for the band edges and the permittivity, and pydefect 0.10.1 for the correction", "known_error": "Hydrogen's levels were 0.07 eV from measured ones on average in eight semiconductors, though in wide gaps it came out deep where a shallow state is also seen; formation energies were 0.5 eV off for Schottky and Frenkel pairs, nearly all in halides, and a like calculation of neutral oxygen vacancies was 0.8 eV off."}, "notes": ["Charges from +1 to −1 were calculated, in a supercell of 90 atoms whose images lie 10.2 Å apart. There, at one mean-value k-point, away from Γ, VASP relaxed twelve defect structures with PBEsol, and then, with r²SCAN, the best at each charge that the defect held. A relaxation stops, often at its first step in the second functional, once it is predicted to gain under 4 meV more in the first or 8 meV in the second, and that gain is counted. One that runs out of steps may have up to 50 meV left. The size correction (after Kumagai and Oba) uses a static permittivity of 8.8 to 9.4 by axis.", "Only its likeliest places were calculated, so a lower one may have been missed. Only the nearest neighbours are listed, so longer bonds may be left out. HSE06 often makes so wide a gap too narrow, by a few tenths of an eV or, in the widest, by over 2 eV, so levels may lie further from one edge or both than is given, and one just inside the true gap may be missed. The edges' error also passes into the formation energies of charged states, and of those with a shallow or localised carrier.", "The remaining notes are on the crystal's structure and ground state.", "The gap in r²SCAN is typically 20 to 30% too narrow, by our tests."], "values": {"host_band_gap_eV": 6.68, "stable_charges": [1, -1], "transition_levels": [{"charges": "+1/-1", "above_valence_band_eV": 4.46, "below_conduction_band_eV": 2.22}], "formation_energy_with_fermi_level_at_valence_band_top_eV": {"+1": -2.11, "0": 3.33, "-1": 6.8}, "formation_energy_with_fermi_level_in_mid_gap_eV": 1.23, "growth_for_these_energies": {"favours_the_defect": "most", "chemical_potentials_from_elements_at_0_K_eV": {"H": -0.71}, "in_equilibrium_with": ["H₂ gas at 1000 K and 1 bar"]}}, "structure": {"cell": {"a": 6.927, "c": 10.242}, "sites": [["K", "4f", "1/3", "2/3", 0.0547], ["Zr", "2b", 0, 0, 0], ["Si", "6h", 0.3859, 0.1241, 0.25], ["O", "6h", 0.4841, 0.3949, 0.25], ["O", "12i", 0.0161, 0.7611, 0.6167]], "relaxed_in": "r²SCAN", "starting_structure": "a measured one from the Crystallography Open Database"}, "ground_state": {"method": "r²SCAN", "program": "our DFT code", "energy_above_hull_meV_per_atom": 0, "magnetic_order": "none"}, "notes_on_the_results": {"notes": ["Aligned by the mean electrostatic potential, HSE06's valence-band top lies 0.81 eV below r²SCAN's, and its conduction-band bottom 0.24 eV above r²SCAN's, whose gap is 5.63 eV with the supercell's settings. Unless it is said below, a deep level stays put while those edges move, so its depth changes by that edge's shift.", "The level (+1/−1) takes more than one electron at once (negative U), and there the charge 0 lies 0.99 eV higher.", "At a charge of +1, it has 1 O at 1.00 Å. At a charge of −1, it has 1 Si at 1.56 Å.", "H₂ is taken as no richer than at 1000 K and 1 bar, and all else is at 0 K. Steam and hydrogen's other gaseous compounds are counted only as solids at 0 K, so in a crystal that hydrogen reduces easily the true formation energy is higher. With the Fermi level less than 2.11 eV above the valence-band top its energy is below zero, so it would form until it had pushed the Fermi level back."]}, "run_times": {"this_property": ["Our DFT code, r²SCAN single point (30 atoms, 48 k-points): 14 s on 4 vCPUs (Intel Xeon 6975P-C).", "Our DFT code, HSE06 single point with band energies (30 atoms, 18 k-points, bands at 1 k-point): 97 s on 16 vCPUs (Intel Xeon).", "Our DFT code, r²SCAN single point with band energies (30 atoms, 75 k-points, bands at 4 k-points): 9 s on 16 vCPUs (Intel Xeon).", "Our DFT code, r²SCAN DFPT Γ-point phonons, permittivity and Born charges with their ground state (30 atoms, 48 k-points, further k-points of its own for the field's response): 2.6 min on 16 vCPUs (Intel Xeon).", "pydefect, finite-size charge corrections, 12 runs: 2 to 3 s each on 4 vCPUs (AMD EPYC), summing to 28 s.", "Its runs, timed or not, include those on the perfect crystal, and any on an element, but not those behind its hull of competing phases."]}}